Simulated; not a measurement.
{"formula": "CaCrO4", "space_group": "I4_1/amd", "property": "point defect", "of": {"defect": "Cr vacancy"}, "method": {"name": "HSE06 supercell at one k-point, with the atoms held where r²SCAN left them after a search in PBEsol, and corrected for its size", "program": "VASP 6.6.1, with our DFT code for the band gap and the permittivities, and pydefect 0.10.1 for the correction"}, "notes": ["Charges from +2 to −6 were calculated, in a supercell of 48 atoms whose images lie 9.6 Å apart. There, at one mean-value k-point, away from Γ, VASP relaxed 62 defect structures with PBEsol, and then, with r²SCAN, the best at each charge that the defect held. A relaxation stops, often at its first step in the second functional, once it is predicted to gain under 4 meV more in the first or 8 meV in the second, and that gain is counted. One that runs out of steps may have up to 50 meV left. The size correction (after Kumagai and Oba) uses a static permittivity of 7.0 to 9.9 by axis.", "Only the nearest neighbours are listed, so longer bonds may be left out.", "In such a compound of Cr, HSE06's gap may be too wide as well as too narrow, and the levels' depths err with it.", "The remaining notes are on the crystal's structure and ground state.", "In a chromate or an alkali metal's vanadate, the gap in r²SCAN can be too wide, as four were by 15 to 23% in our tests."], "caution": "Some of these results are doubtful; see the notes after them.", "structure": {"origin_choice": 2, "cell": {"a": 7.23, "c": 6.254}, "sites": [["Ca", "4a", 0, 0.75, 0.125], ["Cr", "4b", 0, 0.25, 0.375], ["O", "16h", 0, 0.0702, 0.2154]], "relaxed_in": "r²SCAN", "starting_structure": "a measured one from the Crystallography Open Database"}, "values": {"host_band_gap_eV": 3.69, "stable_charges": [2, 1, 0], "transition_levels": [{"charges": "+2/+1", "above_valence_band_eV": 0.28, "below_conduction_band_eV": 3.41}, {"charges": "+1/0", "above_valence_band_eV": 2.6, "below_conduction_band_eV": 1.09}]}, "ground_state": {"method": "r²SCAN", "program": "our DFT code", "energy_above_hull_meV_per_atom": 0, "magnetic_order": "none"}, "notes_on_the_results": {"notes": ["VASP then ran HSE06 on five of the defect's structures and on the perfect cell, with the atoms held. Those are the states that were stable in r²SCAN or might become so, and the hybrid hasn't tested any other charge. The valence-band top is the perfect cell's highest level, moved by r²SCAN's step from its k-point to the true top, and the gap of 3.7 eV is HSE06's by our DFT code.", "As the Fermi level rises through the gap, the defect's charge goes from +2 to +1, then 0. (+2/+1) lies 0.28 eV above the valence-band top and 3.41 eV below the conduction-band bottom. (+1/0) lies 2.60 eV above the valence-band top and 1.09 eV below the conduction-band bottom. No negative state was found to be stable in the gap.", "Counting from the valence-band top, the study from r²SCAN's energies, in the same gap, has (+2/+1) at 0.63 eV; (+1/0) at 2.87 eV.", "At a charge of 0, one O atom nearby moves 1.5 Å, into the empty site, and then has 2 O at 1.41 to 1.51 Å, while one other O atom moves 1.5 Å towards the site, and 4 atoms have between them formed 3 O–O bonds of 1.40 to 1.51 Å. At a charge of +1, with one unpaired electron and 98% of the atoms' spin on four O, one O atom nearby moves 2.4 Å, into the empty site, and then has 1 O at 1.29 Å, while one other O atom moves 1.4 Å, and 4 atoms have between them formed 2 O–O bonds of 1.29 Å. At a charge of +2, one O atom nearby moves 2.5 Å, into the empty site, and then has 1 O at 1.23 Å, while one other O atom moves 1.3 Å, and 4 atoms have between them formed 2 O–O bonds of 1.23 Å.", "At a charge of +1, HSE06 leaves a force of 1.4 eV/Å, net of any in the perfect cell, on an atom, so that state might gain up to some tenths of an eV by relaxing.", "At a charge of −4 or above, the vacancy's holes can bond the anions around it in many ways. So further starting structures brought those anions together, or moved one towards the empty site. The most promising new structures, if any, were also relaxed in r²SCAN, and count where it finds them clearly lower. A still lower one isn't ruled out. That near the valence-band top, and at so high a charge, (+2/+1) may not lie in the gap at all, given the error of the correction for the cell's size."], "on_the_method": {"known_error": "This sort of defect wasn't checked systematically, but donors' levels deeper than 0.1 eV were 0.3 eV from measured ones on average, and anion vacancies' 0.5 eV."}}, "run_times": {"this_property": ["Our DFT code, r²SCAN single point (12 atoms, 4×4×4 k-mesh): 8 s on 4 vCPUs (Intel Xeon Platinum 8488C).", "Our DFT code, HSE06 single point (12 atoms, 4×4×4 k-mesh): 18 s on 16 vCPUs (Intel Xeon).", "Our DFT code, r²SCAN single point with band energies (12 atoms, 5×5×5 k-mesh, bands at 4 k-points): 8 s on 4 vCPUs (Intel Xeon).", "Our DFT code, r²SCAN DFPT Γ-point phonons, permittivity and Born charges with their ground state (12 atoms, 5×5×5 k-mesh, further k-points of its own for the field's response): 21 s on 16 vCPUs (AMD EPYC).", "pydefect, finite-size charge corrections, 68 runs: 1 to 4 s each on 4 vCPUs, summing to 2.5 min.", "Its runs, timed or not, include those on the perfect crystal, and the semilocal search for the defect's structures."]}}